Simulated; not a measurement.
{"fragment": "Co(CH2CHCH)", "formula": "CoC3H4", "face": "CoSi₂(111)", "about": "Part of a network of reactions for the thermal atomic layer deposition of CoSi2 on itself. The slab was cut from the crystal at rev-vdW-DF2's lattice (a = 5.349 Å), and is 10.7 Å thick, with its lowest 50% of atoms held and Si outermost. In rev-vdW-DF2 it had the lowest surface energy of 18 endings of 9 low-index faces that aren't polar, each in its smallest cell, at chemical potentials midway between those of the film's equilibria with its two neighbouring solids. In rev-vdW-DF2's tests of this slab with Cl, CO and an adatom, a finer k-mesh than the energies' moved an energy of adsorption by up to 0.02 eV (1.6%), a wider cell (where the site was the same) by 0.01 eV (1.2%), and more held layers by 0.09 eV (7.5%), where the percentages are of those energies' mean size.", "method": "Plane-wave PAW DFT. rev-vdW-DF2 made the structures and vibrations, from starts that learned potentials proposed, and r²SCAN+rVV10, optB88-vdW and RPBE are single points on those structures. optB88-vdW is close kin to rev-vdW-DF2, so their agreement shows little, and RPBE has no dispersion, so it binds large fragments too weakly. A star marks what is adsorbed. Each fragment is alone in its cell on a clean face, where a film that grows is crowded and rough. Energies are electronic, with no zero-point energy unless they say so. The slab is Co36Si72, with its lowest 54 atoms held, in a cell of 1.12 nm² by 27.5 Å, with a dipole correction. Its k-mesh is 2×2 shifted for structures and 3×3 shifted for energies, which are extrapolated from a Gaussian smearing of 0.2 eV. Each energy had a search for lower electronic states. rev-vdW-DF2's also tested for a magnet, and the other methods have spin only where it found one. Free molecules and solids were relaxed in rev-vdW-DF2 too, in cells and meshes of their own, and each method has one cutoff for them and the slab. Atoms count as bonded within 1.22 times the sum of their covalent radii plus 0.1 Å, and hollows of different stacking aren't told apart. Wavenumbers are with the slab held still, so by the reduced mass the stretch of a bond to one of its atoms is too low, by up to about half where that atom is much the lighter.", "search": "The learned potential PET-MAD relaxed 112 starts, which were made by docking it at random sites. It then tried 64 changes to the lowest. Another learned potential relaxed 144 more starts. DFT relaxed 5 of the proposed structures.", "known_errors": ["Against 9 binding energies of H, O and small molecules on Ru, Rh and Ir, derived from measurements, the mean absolute error was 0.33 eV (29% of the mean size) in rev-vdW-DF2, 0.49 (43%) in r²SCAN+rVV10, 0.33 (29%) in optB88-vdW and 0.29 (25%) in RPBE. In rev-vdW-DF2, all of them were too strong. RPBE's error is mostly that of NH₃ and two alkanes, which it binds too weakly or not at all. In rev-vdW-DF2, 7 differences between them of over 0.2 eV (0.61 on average) were 25% off, and 100% had the right sign. So rev-vdW-DF2 missed our pass mark (0.2 eV and 25%, with differences under 50% off and 85% right in sign). Trends between faces are barely tested. No measured case had a halogen, a precursor or a large ligand, or was on Mo or a compound.", "In all 26 whole reactions that were checked against tabulated enthalpies (of metal halides, carbonyls and RuO₄), all four methods put the way from the gaseous precursor to the film too far uphill, by a mean 1.6 to 1.9 eV a molecule (47% to 57% of the mean size). Their spread doesn't show this error, and how it's shared among the steps is unknown.", "A random 75 early fragments were searched again, about three times as hard and from another seed. In rev-vdW-DF2 that found a state over 0.1 eV lower (3% of a mean formation energy) in 6 of them, by at most 0.8 eV. The larger ones among them had had about 50 to 65 starts on PET-MAD, where later ones have 112."], "first_starts_that_became_something_else_on_PET-MAD": {"Co(CHCHCH)* + H*": 1}, "formation_energy_eV": {"reaction": "Co(solid) + 3 CH4(g) → Co(CH2CHCH)* + 4 H2(g)", "rev-vdW-DF2": 2.47, "r²SCAN+rVV10": 2.85, "optB88-vdW": 2.52, "RPBE": 3.29, "range": "0.82 eV, 29% of their mean size (0.38 eV without RPBE)", "signs": "agree"}, "in_rev-vdW-DF2": {"bonded": "Co to 3 Co and 4 Si; C to 1 Si", "bonds_to_the_slab_Å": {"Co1–Si(s)": [2.29, 2.31, 2.31, 2.42], "Co1–Co(s)": [2.57, 2.59, 2.63], "C2–Si(s)": [1.87]}, "own_bonds_Å": {"Co1–C2": 2.14, "C2–H3": 1.1, "Co1–C4": 2.04, "C2–C4": 1.42, "C4–H5": 1.1, "Co1–C6": 2.1, "C4–C6": 1.42, "C6–H7": 1.09, "C6–H8": 1.09}, "bader_charge_e": -0.82, "bader_charges_e": {"Co1": 0.02, "C2": -0.79, "H3": 0.04, "C4": -0.07, "H5": 0.04, "C6": -0.15, "H7": 0.04, "H8": 0.05}, "work_function_eV": {"clean": 5.15, "with_it": 4.58}, "d_band_centre_of_the_bonded_atoms_when_clean_eV": -1.26, "largest_move_of_a_slab_atom_Å": 0.24, "poses_and_their_eV_above_it_on_the_structures_mesh": [["Co to 3 Co and 4 Si; C to 1 Si", 0.0], ["Co to 3 Co and 4 Si; C to 1 Si", 0.03], ["Co to 3 Co and 4 Si; C to 1 Co and 1 Si", 0.17], ["Co to 3 Co and 4 Si; C to 1 Si; C to 1 Co and 1 Si", 0.25], ["Co to 3 Co and 4 Si; C to 1 Co and 1 Si; C to 1 Si", 0.38]], "structure_Å": "Co1 0.00 0.00 0.77; C2 0.57 -1.77 1.85; H3 1.58 -2.10 2.09; C4 0.05 -0.74 2.68; H5 0.72 -0.30 3.42; C6 -1.23 -0.16 2.47; H7 -1.49 0.72 3.05; H8 -2.07 -0.80 2.20; Si(s) -0.01 -0.05 -1.54; Co(s) -1.85 -1.17 -0.69; Co(s) 0.01 2.13 -0.67; Co(s) 1.85 -1.11 -0.66; Si(s) -1.89 1.08 0.06; Si(s) -0.07 -2.35 0.19; Si(s) 1.92 1.12 0.15"}, "run_times": ["a search for a fragment's poses with the learned potential PET-MAD (116 atoms): 721 s on 16 vCPUs (AMD EPYC).", "relaxations with a learned potential, and not DFT (116 atoms): 52 s on one shared H100.", "rev-vdW-DF2 relaxation of a slab, 6 runs (108 to 116 atoms): 32 to 257 s each on 16 vCPUs (AMD EPYC).", "rev-vdW-DF2 single point on a slab, with a search for lower electronic states, 3 runs (108 to 116 atoms): 19 to 447 s each on 16 vCPUs (AMD EPYC).", "r²SCAN+rVV10 single point on a slab, with a search for lower electronic states, 2 runs (108 to 116 atoms): 115 to 139 s each on 16 vCPUs (AMD EPYC).", "optB88-vdW single point on a slab, with a search for lower electronic states, 2 runs (108 to 116 atoms): 45 to 102 s each on 16 vCPUs (AMD EPYC).", "RPBE single point on a slab, with a search for lower electronic states, 2 runs (108 to 116 atoms): 34 to 49 s each on 16 vCPUs (AMD EPYC).", "rev-vdW-DF2 force constants of an adsorbate by finite differences in the DFT code, 2 runs (116 atoms): 563 to 601 s each on 16 vCPUs (AMD EPYC, Intel Xeon)."]}